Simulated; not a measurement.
{"series": "Ta on Mo in 2H-MoS₂", "what_changes": "the dopant's concentration, and with it the shape of its ordered array", "about": "These values are gathered from the members' own records, and the series may have further members that aren't given here. A pair of members is compared in the methods that have both. The methods disagree on it if two put it in opposite orders, each by more than any stated margin, and it's otherwise too close to tell if one is within that margin. Signs are counted likewise. A percentage is null where the mean size is within the margin. Agreement between methods doesn't show that they're right.", "quantities": [{"quantity": "free electrons for each dopant, with holes negative", "methods_and_checks": ["Plane-wave PAW calculations in VASP 6.6.1 (our patched build) of ordered supercells with the undoped lattice, on r²SCAN's structures (with rVV10 in a layered host), with no spin–orbit coupling. Our own script unfolds their bands onto the host's."], "members": [{"member": "2% of the Mo sites (3.7×10²⁰ cm⁻³)", "note": "In TASK the undoped host has a valley further into the gap than the edge that is followed.", "r²SCAN": -1.0, "TASK": -1.0, "LAK": -1.0}, {"member": "3.12% of the Mo sites (5.8×10²⁰ cm⁻³)", "note": "In TASK the undoped host has a valley further into the gap than the edge that is followed.", "HSE06": -1.0, "r²SCAN": -1.0, "TASK": -1.0, "LAK": -1.0}, {"member": "4.17% of the Mo sites (7.7×10²⁰ cm⁻³)", "note": "In TASK the undoped host has a valley further into the gap than the edge that is followed.", "HSE06": -1.0, "r²SCAN": -1.0, "TASK": -1.0, "LAK": -1.0}, {"member": "12.5% of the Mo sites (2.3×10²¹ cm⁻³)", "note": "In TASK the undoped host has a valley further into the gap than the edge that is followed.", "HSE06": -1.0, "r²SCAN": -1.0, "TASK": -1.0, "LAK": -1.0}], "agreement": {"margin": 0.15, "all methods": {"on_each_member's_sign": {"agree": 4, "disagree": 0}, "on_each_pair's_order": {"agree": 0, "disagree": 0, "too_close_to_tell": 6}}, "TASK against r²SCAN": {"on_each_member's_sign": {"agree": 4, "disagree": 0}, "on_each_pair's_order": {"agree": 0, "disagree": 0, "too_close_to_tell": 6}, "mean_difference": 0.0, "mean_absolute_difference_as_percent_of_the_mean_size": 0.0, "mean_absolute_difference_in_changes_between_members_as_percent_of_their_mean_size": null}, "LAK against r²SCAN": {"on_each_member's_sign": {"agree": 4, "disagree": 0}, "on_each_pair's_order": {"agree": 0, "disagree": 0, "too_close_to_tell": 6}, "mean_difference": 0.0, "mean_absolute_difference_as_percent_of_the_mean_size": 0.0, "mean_absolute_difference_in_changes_between_members_as_percent_of_their_mean_size": null}, "HSE06 against r²SCAN": {"on_each_member's_sign": {"agree": 3, "disagree": 0}, "on_each_pair's_order": {"agree": 0, "disagree": 0, "too_close_to_tell": 3}, "mean_difference": 0.0, "mean_absolute_difference_as_percent_of_the_mean_size": 0.0, "mean_absolute_difference_in_changes_between_members_as_percent_of_their_mean_size": null}}}, {"quantity": "the change in the gap between the host's band edges, at the undoped lattice, in eV", "methods_and_checks": ["Plane-wave PAW calculations in VASP 6.6.1 (our patched build) of ordered supercells with the undoped lattice, on r²SCAN's structures (with rVV10 in a layered host), with no spin–orbit coupling. Our own script unfolds their bands onto the host's. None of these functionals has the carriers' dynamical screening, which narrows a real doped crystal's gap, and only the hybrid has part of their exchange. The gap's narrowing by carriers missed our check: for Si in β-Ga₂O₃ and Zn in GaAs, HSE06 gave only about 12% of that inferred from measurements, and the meta-GGAs about 5%. It missed our check on the differences between one host's dopants. The array's shape matters. For 147 dopants in two shapes of cell, scaled to one concentration, r²SCAN's change of gap differed by a median of 0.012 eV (28% of it), and for one in ten by over 0.04 eV, or more than its own size. The edges are the host's own, at Γ and at 0.53 of the way from Γ to K, and each is the mean of any states that the dopant splits, at one k-point of the cell. Its own states, a split-off one or another valley may lie further into the gap."], "members": [{"member": "2% of the Mo sites (3.7×10²⁰ cm⁻³)", "note": "In TASK the undoped host has a valley further into the gap than the edge that is followed.", "r²SCAN": -0.024, "TASK": -0.032, "LAK": -0.027}, {"member": "3.12% of the Mo sites (5.8×10²⁰ cm⁻³)", "note": "In TASK the undoped host has a valley further into the gap than the edge that is followed.", "HSE06": -0.089, "r²SCAN": -0.033, "TASK": -0.045, "LAK": -0.038}, {"member": "4.17% of the Mo sites (7.7×10²⁰ cm⁻³)", "note": "In TASK the undoped host has a valley further into the gap than the edge that is followed.", "HSE06": -0.102, "r²SCAN": -0.039, "TASK": -0.054, "LAK": -0.044}, {"member": "12.5% of the Mo sites (2.3×10²¹ cm⁻³)", "note": "In TASK the undoped host has a valley further into the gap than the edge that is followed.", "HSE06": -0.21, "r²SCAN": -0.13, "TASK": -0.167, "LAK": -0.143}], "agreement": {"margin": 0.01, "all methods": {"on_each_member's_sign": {"agree": 4, "disagree": 0}, "on_each_pair's_order": {"agree": 4, "disagree": 0, "too_close_to_tell": 2}}, "TASK against r²SCAN": {"on_each_member's_sign": {"agree": 4, "disagree": 0}, "on_each_pair's_order": {"agree": 4, "disagree": 0, "too_close_to_tell": 2}, "mean_difference": -0.018, "mean_absolute_difference_as_percent_of_the_mean_size": 31.9, "mean_absolute_difference_in_changes_between_members_as_percent_of_their_mean_size": 27.8}, "LAK against r²SCAN": {"on_each_member's_sign": {"agree": 4, "disagree": 0}, "on_each_pair's_order": {"agree": 4, "disagree": 0, "too_close_to_tell": 2}, "mean_difference": -0.0065, "mean_absolute_difference_as_percent_of_the_mean_size": 11.5, "mean_absolute_difference_in_changes_between_members_as_percent_of_their_mean_size": 9.3}, "HSE06 against r²SCAN": {"on_each_member's_sign": {"agree": 3, "disagree": 0}, "on_each_pair's_order": {"agree": 2, "disagree": 0, "too_close_to_tell": 1}, "mean_difference": -0.0663, "mean_absolute_difference_as_percent_of_the_mean_size": 98.5, "mean_absolute_difference_in_changes_between_members_as_percent_of_their_mean_size": 24.7}}}, {"quantity": "the change in the gap once the lattice is free, in eV", "methods_and_checks": ["Plane-wave PAW calculations in VASP 6.6.1 (our patched build) of ordered supercells with the undoped lattice, on r²SCAN's structures (with rVV10 in a layered host), with no spin–orbit coupling. Our own script unfolds their bands onto the host's. None of these functionals has the carriers' dynamical screening, which narrows a real doped crystal's gap, and only the hybrid has part of their exchange. The gap's narrowing by carriers missed our check: for Si in β-Ga₂O₃ and Zn in GaAs, HSE06 gave only about 12% of that inferred from measurements, and the meta-GGAs about 5%. It missed our check on the differences between one host's dopants. The array's shape matters. For 147 dopants in two shapes of cell, scaled to one concentration, r²SCAN's change of gap differed by a median of 0.012 eV (28% of it), and for one in ten by over 0.04 eV, or more than its own size. The edges are the host's own, at Γ and at 0.53 of the way from Γ to K, and each is the mean of any states that the dopant splits, at one k-point of the cell. Its own states, a split-off one or another valley may lie further into the gap. To that is added the undoped host's change of gap, in r²SCAN+rVV10, under the strain that would free the doped cell."], "members": [{"member": "2% of the Mo sites (3.7×10²⁰ cm⁻³)", "note": "In TASK the undoped host has a valley further into the gap than the edge that is followed.", "r²SCAN": -0.052, "TASK": -0.059, "LAK": -0.055}, {"member": "3.12% of the Mo sites (5.8×10²⁰ cm⁻³)", "note": "In TASK the undoped host has a valley further into the gap than the edge that is followed.", "HSE06": -0.131, "r²SCAN": -0.075, "TASK": -0.086, "LAK": -0.079}, {"member": "4.17% of the Mo sites (7.7×10²⁰ cm⁻³)", "note": "In TASK the undoped host has a valley further into the gap than the edge that is followed.", "HSE06": -0.154, "r²SCAN": -0.09, "TASK": -0.105, "LAK": -0.096}, {"member": "12.5% of the Mo sites (2.3×10²¹ cm⁻³)", "note": "In TASK the undoped host has a valley further into the gap than the edge that is followed.", "HSE06": -0.301, "r²SCAN": -0.221, "TASK": -0.257, "LAK": -0.234}], "agreement": {"margin": 0.01, "all methods": {"on_each_member's_sign": {"agree": 4, "disagree": 0}, "on_each_pair's_order": {"agree": 6, "disagree": 0}}, "TASK against r²SCAN": {"on_each_member's_sign": {"agree": 4, "disagree": 0}, "on_each_pair's_order": {"agree": 6, "disagree": 0}, "mean_difference": -0.0173, "mean_absolute_difference_as_percent_of_the_mean_size": 15.8, "mean_absolute_difference_in_changes_between_members_as_percent_of_their_mean_size": 17.4}, "LAK against r²SCAN": {"on_each_member's_sign": {"agree": 4, "disagree": 0}, "on_each_pair's_order": {"agree": 6, "disagree": 0}, "mean_difference": -0.0065, "mean_absolute_difference_as_percent_of_the_mean_size": 5.9, "mean_absolute_difference_in_changes_between_members_as_percent_of_their_mean_size": 6.1}, "HSE06 against r²SCAN": {"on_each_member's_sign": {"agree": 3, "disagree": 0}, "on_each_pair's_order": {"agree": 3, "disagree": 0}, "mean_difference": -0.0667, "mean_absolute_difference_as_percent_of_the_mean_size": 51.8, "mean_absolute_difference_in_changes_between_members_as_percent_of_their_mean_size": 16.4}}}, {"quantity": "the Fermi level's depth into the valence band, in eV", "methods_and_checks": ["Plane-wave PAW calculations in VASP 6.6.1 (our patched build) of ordered supercells with the undoped lattice, on r²SCAN's structures (with rVV10 in a layered host), with no spin–orbit coupling. Our own script unfolds their bands onto the host's. The rise of the absorption edge, or of the Fermi level over the valence edge, missed our check: for 10 donors in oxides and GaN, HSE06's was always above the measured one, by a median of 0.24 eV, or 82%, and the meta-GGAs' by 0.23 to 0.29 eV. It had the right order in 39 of the 41 pairs of one lab's samples that differ by over 0.05 eV. Between two shapes of cell, for 120 donors and acceptors in r²SCAN, the dopant's effect on the Fermi level differed by a median of 0.006 eV (2% of its depth), and for one in ten by over 0.04 eV (9%). Its effect on the mass differed by under 4% of the mass for nine in ten. "], "members": [{"member": "2% of the Mo sites (3.7×10²⁰ cm⁻³)", "note": "In TASK the undoped host has a valley further into the gap than the edge that is followed.", "r²SCAN": 0.223, "TASK": 0.231, "LAK": 0.223}, {"member": "3.12% of the Mo sites (5.8×10²⁰ cm⁻³)", "note": "In TASK the undoped host has a valley further into the gap than the edge that is followed.", "HSE06": 0.323, "r²SCAN": 0.294, "TASK": 0.305, "LAK": 0.296}, {"member": "4.17% of the Mo sites (7.7×10²⁰ cm⁻³)", "note": "In TASK the undoped host has a valley further into the gap than the edge that is followed.", "HSE06": 0.39, "r²SCAN": 0.352, "TASK": 0.365, "LAK": 0.354}, {"member": "12.5% of the Mo sites (2.3×10²¹ cm⁻³)", "note": "In TASK the undoped host has a valley further into the gap than the edge that is followed."}], "agreement": {"margin": 0.03, "all methods": {"on_each_member's_sign": {"agree": 3, "disagree": 0}, "on_each_pair's_order": {"agree": 3, "disagree": 0}}, "TASK against r²SCAN": {"on_each_member's_sign": {"agree": 3, "disagree": 0}, "on_each_pair's_order": {"agree": 3, "disagree": 0}, "mean_difference": 0.0107, "mean_absolute_difference_as_percent_of_the_mean_size": 3.7, "mean_absolute_difference_in_changes_between_members_as_percent_of_their_mean_size": 3.9}, "LAK against r²SCAN": {"on_each_member's_sign": {"agree": 3, "disagree": 0}, "on_each_pair's_order": {"agree": 3, "disagree": 0}, "mean_difference": 0.00133, "mean_absolute_difference_as_percent_of_the_mean_size": 0.5, "mean_absolute_difference_in_changes_between_members_as_percent_of_their_mean_size": 1.6}, "HSE06 against r²SCAN": {"on_each_member's_sign": {"agree": 2, "disagree": 0}, "on_each_pair's_order": {"agree": 1, "disagree": 0}, "mean_difference": 0.0335, "mean_absolute_difference_as_percent_of_the_mean_size": 10.4, "mean_absolute_difference_in_changes_between_members_as_percent_of_their_mean_size": 15.5}}}, {"quantity": "the holes' optical mass, in free electron masses", "methods_and_checks": ["Plane-wave PAW calculations in VASP 6.6.1 (our patched build) of ordered supercells with the undoped lattice, on r²SCAN's structures (with rVV10 in a layered host), with no spin–orbit coupling. Our own script unfolds their bands onto the host's. The masses missed our check against measured plasma energies: for 10 pairs of host and dopant, HSE06's median error was 32%, and the meta-GGAs' 19 to 34%. In HSE06, Mo in In₂O₃ got no mass, and counts as a miss. P in Ge was within 1%, Sn in In₂O₃ about 10% too light, C in GaAs 45% too heavy, and Nb in SrTiO₃ 65% too light. Two labs' masses for Al in ZnO themselves differ by a factor of 1.8. Between two shapes of cell, for 120 donors and acceptors in r²SCAN, the dopant's effect on the Fermi level differed by a median of 0.006 eV (2% of its depth), and for one in ten by over 0.04 eV (9%). Its effect on the mass differed by under 4% of the mass for nine in ten."], "members": [{"member": "2% of the Mo sites (3.7×10²⁰ cm⁻³)", "note": "In TASK the undoped host has a valley further into the gap than the edge that is followed.", "r²SCAN": 0.795, "TASK": 0.76, "LAK": 0.792}, {"member": "3.12% of the Mo sites (5.8×10²⁰ cm⁻³)", "note": "In TASK the undoped host has a valley further into the gap than the edge that is followed.", "HSE06": 0.748, "r²SCAN": 0.835, "TASK": 0.799, "LAK": 0.828}, {"member": "4.17% of the Mo sites (7.7×10²⁰ cm⁻³)", "note": "In TASK the undoped host has a valley further into the gap than the edge that is followed.", "HSE06": 0.79, "r²SCAN": 0.876, "TASK": 0.842, "LAK": 0.874}, {"member": "12.5% of the Mo sites (2.3×10²¹ cm⁻³)", "note": "In TASK the undoped host has a valley further into the gap than the edge that is followed.", "HSE06": 0.823, "r²SCAN": 0.921, "TASK": 0.894, "LAK": 0.925}], "agreement": {"margin": 0.07, "all methods": {"on_each_member's_sign": {"agree": 4, "disagree": 0}, "on_each_pair's_order": {"agree": 3, "disagree": 0, "too_close_to_tell": 3}}, "TASK against r²SCAN": {"on_each_member's_sign": {"agree": 4, "disagree": 0}, "on_each_pair's_order": {"agree": 3, "disagree": 0, "too_close_to_tell": 3}, "mean_difference": -0.033, "mean_absolute_difference_as_percent_of_the_mean_size": 3.9, "mean_absolute_difference_in_changes_between_members_as_percent_of_their_mean_size": null}, "LAK against r²SCAN": {"on_each_member's_sign": {"agree": 4, "disagree": 0}, "on_each_pair's_order": {"agree": 3, "disagree": 0, "too_close_to_tell": 3}, "mean_difference": -0.002, "mean_absolute_difference_as_percent_of_the_mean_size": 0.5, "mean_absolute_difference_in_changes_between_members_as_percent_of_their_mean_size": null}, "HSE06 against r²SCAN": {"on_each_member's_sign": {"agree": 3, "disagree": 0}, "on_each_pair's_order": {"agree": 1, "disagree": 0, "too_close_to_tell": 2}, "mean_difference": -0.0903, "mean_absolute_difference_as_percent_of_the_mean_size": 10.3, "mean_absolute_difference_in_changes_between_members_as_percent_of_their_mean_size": null}}}, {"quantity": "the holes' optical mass over that of the undoped host's rigid bands with as many, less one, in %", "methods_and_checks": ["Plane-wave PAW calculations in VASP 6.6.1 (our patched build) of ordered supercells with the undoped lattice, on r²SCAN's structures (with rVV10 in a layered host), with no spin–orbit coupling. Our own script unfolds their bands onto the host's. Between two shapes of cell, for 120 donors and acceptors in r²SCAN, the dopant's effect on the Fermi level differed by a median of 0.006 eV (2% of its depth), and for one in ten by over 0.04 eV (9%). Its effect on the mass differed by under 4% of the mass for nine in ten."], "members": [{"member": "2% of the Mo sites (3.7×10²⁰ cm⁻³)", "note": "In TASK the undoped host has a valley further into the gap than the edge that is followed.", "r²SCAN": 2.0, "TASK": 2.0, "LAK": 3.0}, {"member": "3.12% of the Mo sites (5.8×10²⁰ cm⁻³)", "note": "In TASK the undoped host has a valley further into the gap than the edge that is followed.", "HSE06": -2.0, "r²SCAN": 2.0, "TASK": 2.0, "LAK": 2.0}, {"member": "4.17% of the Mo sites (7.7×10²⁰ cm⁻³)", "note": "In TASK the undoped host has a valley further into the gap than the edge that is followed.", "HSE06": 1.0, "r²SCAN": 4.0, "TASK": 5.0, "LAK": 5.0}, {"member": "12.5% of the Mo sites (2.3×10²¹ cm⁻³)", "note": "In TASK the undoped host has a valley further into the gap than the edge that is followed.", "HSE06": -6.0, "r²SCAN": -4.0, "TASK": -4.0, "LAK": -4.0}], "agreement": {"margin": 8.0, "all methods": {"on_each_member's_sign": {"agree": 0, "disagree": 0, "too_close_to_tell": 4}, "on_each_pair's_order": {"agree": 0, "disagree": 0, "too_close_to_tell": 6}}, "TASK against r²SCAN": {"on_each_member's_sign": {"agree": 0, "disagree": 0, "too_close_to_tell": 4}, "on_each_pair's_order": {"agree": 0, "disagree": 0, "too_close_to_tell": 6}, "mean_difference": 0.25, "mean_absolute_difference_as_percent_of_the_mean_size": null, "mean_absolute_difference_in_changes_between_members_as_percent_of_their_mean_size": null}, "LAK against r²SCAN": {"on_each_member's_sign": {"agree": 0, "disagree": 0, "too_close_to_tell": 4}, "on_each_pair's_order": {"agree": 0, "disagree": 0, "too_close_to_tell": 6}, "mean_difference": 0.5, "mean_absolute_difference_as_percent_of_the_mean_size": null, "mean_absolute_difference_in_changes_between_members_as_percent_of_their_mean_size": null}, "HSE06 against r²SCAN": {"on_each_member's_sign": {"agree": 0, "disagree": 0, "too_close_to_tell": 3}, "on_each_pair's_order": {"agree": 0, "disagree": 0, "too_close_to_tell": 3}, "mean_difference": -3.0, "mean_absolute_difference_as_percent_of_the_mean_size": null, "mean_absolute_difference_in_changes_between_members_as_percent_of_their_mean_size": null}}}, {"quantity": "the lattice's mean linear strain over the dopants' density, in Å³", "methods_and_checks": ["r²SCAN+rVV10 in VASP 6.6.1 (our patched build): the stress of an ordered supercell, relaxed at the undoped lattice, over the host's stiffness. Against measured lattices, for 17 dopants in Si, Ge, diamond, GaAs, GaSb and two oxides, the median error in the strain over the dopants' density was 0.25 Å³, or 9%, with every sign right, which passed our check. In those oxides, Nb's in SrTiO₃ was 1% too large, and Sn's in In₂O₃ 37% too small. It has no layered host."], "members": [{"member": "2% of the Mo sites (3.7×10²⁰ cm⁻³)", "note": "In TASK the undoped host has a valley further into the gap than the edge that is followed.", "r²SCAN+rVV10": -1.22}, {"member": "3.12% of the Mo sites (5.8×10²⁰ cm⁻³)", "note": "In TASK the undoped host has a valley further into the gap than the edge that is followed.", "r²SCAN+rVV10": -1.05}, {"member": "4.17% of the Mo sites (7.7×10²⁰ cm⁻³)", "note": "In TASK the undoped host has a valley further into the gap than the edge that is followed.", "r²SCAN+rVV10": -0.8}, {"member": "12.5% of the Mo sites (2.3×10²¹ cm⁻³)", "note": "In TASK the undoped host has a valley further into the gap than the edge that is followed.", "r²SCAN+rVV10": 0.41}]}, {"quantity": "the strain across c over the dopants' density, in Å³", "methods_and_checks": ["r²SCAN+rVV10 in VASP 6.6.1 (our patched build): the stress of an ordered supercell, relaxed at the undoped lattice, over the host's stiffness. Against measured lattices, for 17 dopants in Si, Ge, diamond, GaAs, GaSb and two oxides, the median error in the strain over the dopants' density was 0.25 Å³, or 9%, with every sign right, which passed our check. In those oxides, Nb's in SrTiO₃ was 1% too large, and Sn's in In₂O₃ 37% too small. It has no layered host."], "members": [{"member": "2% of the Mo sites (3.7×10²⁰ cm⁻³)", "note": "In TASK the undoped host has a valley further into the gap than the edge that is followed.", "r²SCAN+rVV10": 4.47}, {"member": "3.12% of the Mo sites (5.8×10²⁰ cm⁻³)", "note": "In TASK the undoped host has a valley further into the gap than the edge that is followed.", "r²SCAN+rVV10": 4.43}, {"member": "4.17% of the Mo sites (7.7×10²⁰ cm⁻³)", "note": "In TASK the undoped host has a valley further into the gap than the edge that is followed.", "r²SCAN+rVV10": 4.34}, {"member": "12.5% of the Mo sites (2.3×10²¹ cm⁻³)", "note": "In TASK the undoped host has a valley further into the gap than the edge that is followed.", "r²SCAN+rVV10": 3.67}]}, {"quantity": "the strain along c over the dopants' density, in Å³", "methods_and_checks": ["r²SCAN+rVV10 in VASP 6.6.1 (our patched build): the stress of an ordered supercell, relaxed at the undoped lattice, over the host's stiffness. Against measured lattices, for 17 dopants in Si, Ge, diamond, GaAs, GaSb and two oxides, the median error in the strain over the dopants' density was 0.25 Å³, or 9%, with every sign right, which passed our check. In those oxides, Nb's in SrTiO₃ was 1% too large, and Sn's in In₂O₃ 37% too small. It has no layered host."], "members": [{"member": "2% of the Mo sites (3.7×10²⁰ cm⁻³)", "note": "In TASK the undoped host has a valley further into the gap than the edge that is followed.", "r²SCAN+rVV10": -12.6}, {"member": "3.12% of the Mo sites (5.8×10²⁰ cm⁻³)", "note": "In TASK the undoped host has a valley further into the gap than the edge that is followed.", "r²SCAN+rVV10": -12.01}, {"member": "4.17% of the Mo sites (7.7×10²⁰ cm⁻³)", "note": "In TASK the undoped host has a valley further into the gap than the edge that is followed.", "r²SCAN+rVV10": -11.07}, {"member": "12.5% of the Mo sites (2.3×10²¹ cm⁻³)", "note": "In TASK the undoped host has a valley further into the gap than the edge that is followed.", "r²SCAN+rVV10": -6.12}]}]}